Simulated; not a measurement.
{"formula": "Eu(SO4)(OH)", "space_group": "P2_1/c", "property": "dielectric response", "method": {"name": "r²SCAN finite displacements for the vibrations and the Born charges, by forces and Berry phases, and HSE06 perturbation theory for the electronic permittivity, at 0 K, in its magnetic order", "program": "dft", "known_error": "In our tests of this method on magnetic insulators in which HSE06 gave a value, most of them with a U, the electronic permittivity was typically 5% from the measured one (12 crystals, whose mean errors reached 10%), and the static one typically 7% (15, many measured at room temperature, whose mean errors reached 21%), but no tested crystal was molecular or hydrogen-bonded."}, "notes": ["Perturbation theory here doesn't take r²SCAN with spin, so the electronic permittivity is HSE06's, on the same structure. In our tests HSE06's electronic permittivity was 5% below the measured one in MnO, but 20 and 51% above it in two compounds of Eu.", "Harmonic stretches of bonds to H lie several per cent above the real ones.", "Any group that turns in the real crystal, and would add to the static permittivity, is held here in one orientation.", "The indices and the reflectance, at normal incidence, hold well below the gap and above the vibrations, and the polarisability is by Clausius and Mossotti's relation. A single permittivity is a mean over directions, and the single index and the reflectance follow from the mean electronic permittivity. The principal indices are listed lowest first, and the birefringence is their spread.", "Tensors have x along a and y in the plane of a and b, and a Born tensor is that of the atom at its site's listed position, with a row for each direction of the field. An element's sites are numbered in the structure's order.", "The listed frequencies are harmonic, at Γ and transverse, with each degenerate set given once. Stability away from Γ wasn't calculated.", "The remaining notes are on the crystal's structure and ground state.", "r²SCAN puts Eu's filled 4f levels too high, which narrows the gap of a compound of divalent Eu or closes it, and its volume can be 5% too small. It also binds trivalent Eu too weakly, by about 0.6 eV for each Eu atom beyond its usual error, in our test against measurement.", "Beside the open 4f shell of trivalent Ce, Eu or Yb, the gap in r²SCAN usually opens at the 4f levels, and was 4 to 8 times too narrow in our tests on five oxides.", "r²SCAN can choose the wrong magnetic order, or give one to a crystal that really has none."], "caution": "Some of these results are doubtful; see the notes after them.", "values": {"static_permittivity": 11.0, "electronic_permittivity": 3.05, "ionic_permittivity": 8.0, "refractive_index": 1.75, "principal_refractive_indices": [1.736, 1.745, 1.756], "birefringence": 0.02, "reflectance_below_the_gap": 0.074, "electronic_polarisability_Å3_per_formula_unit": 8.67, "static_permittivity_tensor": [[11.8, 0, 0.6], [0, 9.28, 0], [0.6, 0, 12.1]], "electronic_permittivity_tensor": [[3.04, 0, 0.01], [0, 3.08, 0], [0.01, 0, 3.02]], "born_charges_e": [{"site": "Eu", "mean": 4.15, "tensor": [[4.13, 0.07, -0.02], [0.03, 4.09, -0.27], [0.08, 0.37, 4.24]]}, {"site": "H", "mean": 0.44, "tensor": [[0.34, 0.11, -0.01], [0.09, 0.6, -0.09], [0.04, 0.04, 0.38]]}, {"site": "S", "mean": 4.37, "tensor": [[4.13, -0.05, 0.04], [-0.51, 4.9, -0.65], [0.21, 0.46, 4.09]]}, {"site": "O1", "mean": -1.9, "tensor": [[-2.04, -0.83, 0.44], [-0.79, -1.9, 0.19], [0.19, -0.21, -1.75]]}, {"site": "O2", "mean": -1.94, "tensor": [[-1.21, 0.84, -0.2], [0.71, -3.46, 0.52], [-0.26, 0.39, -1.16]]}, {"site": "O3", "mean": -1.52, "tensor": [[-1.92, 0, 0.11], [0.02, -1.21, -0.25], [0.13, -0.07, -1.42]]}, {"site": "O4", "mean": -1.8, "tensor": [[-1.76, -0.09, -1.02], [-0.16, -1.38, -0.42], [-0.96, -0.04, -2.26]]}, {"site": "O5", "mean": -1.8, "tensor": [[-1.65, 0.61, 0.65], [0.62, -1.65, -0.49], [0.57, -0.7, -2.11]]}], "infrared_active_frequencies_cm-1": [39, 66, 114, 118, 128, 136, 137, 156, 159, 167, 168, 192, 194, 203, 212, 270, 270, 336, 342, 359, 362, 452, 453, 475, 490, 584, 590, 597, 609, 617, 629, 740, 756, 829, 830, 974, 987, 1058, 1065, 1127, 1139, 1170, 1191, 3669, 3671], "permittivity_that_each_adds": [0.0, 0.02, 0.05, 0.25, 1.87, 2.12, 0.02, 0.15, 0.1, 0.04, 0.24, 0.19, 1.33, 0.01, 0.05, 0.25, 0.0, 0.09, 0.06, 0.02, 0.11, 0.0, 0.0, 0.0, 0.0, 0.04, 0.02, 0.06, 0.03, 0.08, 0.01, 0.06, 0.02, 0.07, 0.0, 0.06, 0.06, 0.03, 0.08, 0.1, 0.16, 0.11, 0.02, 0.01, 0.0], "other_optical_frequencies_cm-1": [90, 96, 99, 115, 117, 122, 124, 131, 138, 141, 142, 163, 184, 194, 202, 204, 211, 221, 264, 268, 336, 338, 382, 383, 448, 449, 460, 474, 585, 592, 612, 620, 620, 628, 745, 762, 829, 831, 989, 992, 1067, 1069, 1129, 1163, 1173, 1229, 3671, 3676], "highest_polar_longitudinal_frequency_cm-1": 3679}, "structure": {"cell": {"a": 4.456, "b": 12.336, "c": 6.984, "beta": 111.12}, "sites": [["Eu", "4e", 0.1614, 0.063, 0.3015], ["H", "4e", 0.2064, 0.6533, -0.028], ["S", "4e", 0.4104, 0.1466, 0.892], ["O", "4e", 0.1969, 0.0692, 0.9506], ["O", "4e", 0.2377, 0.2493, 0.8268], ["O", "4e", 0.2287, 0.5829, 0.0379], ["O", "4e", 0.297, 0.6649, 0.4295], ["O", "4e", 0.4802, 0.0984, 0.7196]], "relaxed_in": "r²SCAN", "starting_structure": "a measured one from the Crystallography Open Database"}, "ground_state": {"method": "r²SCAN", "program": "dft", "energy_above_hull_meV_per_atom": 0, "magnetic_order": "ferromagnetic", "kind_of_order_is_decided_in_this_method": false}, "notes_on_the_results": {"notes": ["Of the 8.00 that the ions add to the mean permittivity, 2.12 comes from the vibration at 136 cm⁻¹ (kinetic energy 44% O, 43% Eu and 13% S), 1.87 from that at 128 cm⁻¹ (57% O, 31% Eu and 12% S) and 1.33 from that at 194 cm⁻¹ (54% O, 33% Eu and 13% S). The lowest vibration that adds 0.1 or more is at 118 cm⁻¹ (66% Eu and 30% O), and adds 0.25. The polar vibrations' mean frequency, weighted by what each adds and taken over inverse squares, is 158 cm⁻¹.", "The lowest optical vibration's kinetic energy is 63% Eu, 26% O and 11% S, and the highest one's 94% H.", "Where the gap without exact exchange is narrow or closed, as it is here, HSE06's electronic permittivity can be far off.", "The structure's symmetry forbids piezoelectricity.", "For comparison, the crystal was relaxed again and calculated wholly in PBEsol, with a U of 8.8 eV on Eu. Its volume there is 1.7% smaller. Its gap on the k-mesh is then 2.52 eV. That gives a mean electronic permittivity of 3.36 and a static one of 10.6, with the lowest vibration at 38 cm⁻¹. That relaxation, and any run in PBEsol with phonons or Berry phases, count in this record's times, but not in its values.", "The remaining notes are on the crystal's structure and ground state.", "Its Eu has a moment of about 6 μB, which marks it as trivalent, or nearly so. The real trivalent ion has no moment in its ground state, since its orbital moment, which is left out here, cancels its spin. r²SCAN also puts its one empty majority-spin 4f level at or just above the Fermi level, which closes any real gap or makes it far too narrow.", "The magnetic order is undecided, since the lowest states are too close to rank with confidence."]}, "run_times": {"this_property": ["r²SCAN finite-difference Γ-point phonons with their ground state (32 atoms, 108 k-points, spin-polarised): 85 min on 16 vCPUs (Intel Xeon).", "r²SCAN single point with Berry-phase polarisation, 49 runs (32 atoms, 162 k-points, spin-polarised): 25 s to 4.4 min each on 16 vCPUs, summing to 89 min.", "HSE06 single point (32 atoms, 24 k-points, spin-polarised): 3.7 min on 16 vCPUs (Intel Xeon).", "HSE06 DFPT permittivity and Born charges with their ground state (32 atoms, 24 k-points, further k-points of its own for the field's response, spin-polarised): 7.8 min on 32 vCPUs (AMD EPYC).", "PBEsol+U single point, 2 runs (32 atoms, 24 k-points, spin-polarised): 33 to 97 s each on 4 vCPUs (Intel Xeon).", "PBEsol+U single point (32 atoms, 108 k-points, spin-polarised): 77 s on 16 vCPUs (Intel Xeon).", "PBEsol+U search for the lowest filling of the orbitals (32 atoms, 10 k-points, spin-polarised, light settings): 4.5 min on 4 vCPUs (Intel Xeon).", "PBEsol+U relaxation (32 atoms, 24 k-points, spin-polarised, 9 steps): 69 s on 16 vCPUs (Intel Xeon).", "PBEsol+U single point with band energies, 2 runs (32 atoms, 108 k-points, spin-polarised): 22 s (bands at 28 k-points) and 44 s (bands at 83 k-points) on 16 vCPUs.", "PBEsol+U DFPT Γ-point phonons, permittivity and Born charges with their ground state (32 atoms, 48 k-points, 192-point k-mesh for the field's response in a reduced basis, spin-polarised): 60 min on 16 vCPUs (AMD EPYC).", "Together these used 69 vCPU-hours."]}}